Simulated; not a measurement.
{"formula": "HgCrO4", "space_group": "Cmcm", "property": "effective masses", "method": {"name": "r²SCAN without spin–orbit coupling or phonons, as the bare bands' conductivity masses, averaged over each edge's carriers at 300 K", "program": "The DFT code and BoltzTraP2 26.3.1", "known_error": "In our tests against HSE06 with spin–orbit coupling, r²SCAN's mean masses were 8% off for the electrons of 12 semiconductors and 13% off for the holes of nine, which were mostly too light."}, "notes": ["A carrier's mass is the harmonic mean over directions.", "The distance to the next band is the least at one k-point, among the states within 0.1 eV of the edge.", "Spin–orbit coupling on its heavy atoms can change the masses markedly.", "Coordinates of k are in the reciprocal axes of the conventional cell.", "The remaining notes are on the crystal's structure and ground state.", "The gap in r²SCAN is typically 20 to 30% too narrow, by our tests."], "structure": {"cell": {"a": 5.734, "b": 8.803, "c": 7.135}, "sites": [["Hg", "4a", 0, 0, 0], ["Cr", "4c", 0, 0.3624, 0.25], ["O", "8f", 0, 0.2583, 0.0637], ["O", "8g", 0.2403, 0.4716, 0.25]], "relaxed_in": "r²SCAN", "starting_structure": "a calculated one from the Materials Project"}, "values": {"electron_mass_mₑ": 1.6, "electron_masses_by_direction_mₑ": {"along c": 0.86, "along b": 1.7, "along a": 7.1}, "electron_density_of_states_mass_mₑ": 2.7, "effective_density_of_conduction_states_at_300_K_per_cm3": 1.1e+20, "conduction_bottom_at": "zone-boundary point k = (0, 1, 0)", "distance_to_the_next_conduction_band_eV": 0.22, "hole_mass_mₑ": 1.8, "hole_masses_by_direction_mₑ": {"along c": 1.4, "along b": 1.8, "along a": 2.4}, "hole_density_of_states_mass_mₑ": 1.7, "effective_density_of_valence_states_at_300_K_per_cm3": 5.4e+19, "valence_top_at": "zone-boundary point k = (0, 1, 0)", "distance_to_the_next_valence_band_eV": 0.04}, "ground_state": {"method": "r²SCAN", "program": "dft", "energy_above_hull_meV_per_atom": 0, "magnetic_order": "none"}, "run_times": {"this_property": ["r²SCAN single point with band energies, 2 runs (12 atoms, 48 k-points): 6 s (bands at 1 k-point) and 11 s (bands at 60 k-points) on 4 vCPUs (AMD EPYC).", "r²SCAN single point with band energies, 4 runs (12 atoms, 48 k-points): from 7 s (bands at 140 k-points) to 13 s (bands at 237 k-points) on 16 vCPUs (AMD EPYC), summing to 42 s.", "BoltzTraP2, band interpolation and Boltzmann transport (12 atoms, 4 bands, 413 irreducible k-points): 4 s on 4 vCPUs (AMD EPYC).", "Together these used 13 vCPU-minutes."]}}